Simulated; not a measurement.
{"material": "amorphous Y₀.₉Er₀.₁O₁.₅ on 4H-SiC", "family": "amorphous insulators on GaN and silicon carbide", "design": {"channel": "4H-SiC", "host": "Y", "guest": "Er", "share": 0.1, "nitrogen": 0}, "what": "one periodic stack of amorphous Y₀.₉Er₀.₁O₁.₅ and 4H-SiC(0001), with two interfaces", "formula": "Er4Y34C120H24O69Si120", "method": "Quenched from the melt with the learned potential PET-MAD, and partly relaxed in r²SCAN (our DFT code) with the channel's inner planes held. The barriers use this stack's line-up, HSE06 edges for the channel, and dielectric-dependent PBE0 edges for the vibrating glass. The channel is two mirrored halves, whose backs are capped with hydrogen and face each other across a gap.", "check_against_measurements": {"summary": "Barriers for holes were compared with 18 photoemission values from three groups, mostly of simple oxides on GaN. A change of insulator within one group's values was 0.63 eV off, against 1.03 eV for predicting no change, but among the metal oxides alone it was hardly better than predicting no change. Barriers for electrons failed the same check (1.6 eV off, no better than no change), and oxynitrides, the interface's own dipole and the other properties are unchecked.", "properties": {"barrier for holes": {"bar": "missed, with an error in a change of 0.63 eV, where 0.5 was allowed and predicting no change gives 1.03", "least_change_taken_as_resolved": "0.65 eV"}}, "failed": {"barrier for electrons": "an error in a change of 1.63 eV, against a bar of 0.50 and 1.60 for predicting no change"}}, "known_limit": "Against 12 measured cases on GaN and SiC, ten of this method's conduction edges were within about 0.8 eV, as often high as low. MgO's was about 3 eV too low, and that of an oxide of Al and Ti 1.5 eV too high. So a change in the barrier for electrons between insulators was no better than predicting none. Where our DFT code holds a lanthanide's 4f shell in the core, it uses pslibrary's PAW files with an added f projector. That projector was set by agreement with VASP, so a repeat in VASP isn't wholly independent.", "caveats": ["The learned potential treated Er as Y. DFT has Er with its 4f shell in the core, so the edges leave out any 4f levels.", "By our own rule, a cell is partly crystallised if its cations' strongest Bragg peak is over half a perfect crystal's. Glassy ones have 0.15 to 0.4 of it, and some lie between.", "The hybrid's gaps of these glasses can miss those of real films by about 2 eV either way. Silica's is 9.9 eV against a measured 8.9 (Afanas'ev and Stesmans, 2000), and MgO's barriers on GaN are 2.3 eV for holes and 0.1 for electrons, against a measured 1.2 and 2.8 (Supardan and colleagues, 2019)."], "quench_ps": 13.8, "partly_crystallised": false, "strongest_bragg_peak_of_the_cations": 0.421, "barriers_ev": {"electrons": -0.125, "holes": 2.595}, "r2scan_gap_at_one_k_point_ev": 2.113, "largest_force_left_ev_angstrom": 0.18, "structure_from_learned_potential": {"lattice_angstrom": [[9.228, 5.328, 0.0], [-9.228, 5.328, 0.0], [0.0, 0.0, 45.25]], "sites_fractional": [["Si", 0.9965, 0.5003, 0.608], ["Si", 0.163, 0.8319, 0.6048], ["Si", 0.9946, 0.997, 0.6064], ["Si", 0.1658, 0.3343, 0.6071], ["Si", 0.3341, 0.6664, 0.6062], ["Si", 0.335, 0.163, 0.6064], ["Si", 0.5003, 0.497, 0.6051], ["Si", 0.6637, 0.8318, 0.6047], ["Si", 0.5003, 0.9969, 0.6061], ["Si", 0.6678, 0.3304, 0.6054], ["Si", 0.8299, 0.6665, 0.606], ["Si", 0.8315, 0.1655, 0.607], ["C", 0.1647, 0.6639, 0.5928], ["C", 0.3327, 0.9979, 0.5918], ["C", 0.1664, 0.1657, 0.5936], ["C", 0.3326, 0.4984, 0.5923], ["C", 0.4978, 0.831, 0.5912], ["C", 0.4996, 0.33, 0.592], ["C", 0.6642, 0.6651, 0.5913], ["C", 0.8314, 0.9999, 0.5919], ["C", 0.6666, 0.1642, 0.5918], ["C", 0.8329, 0.4999, 0.5923], ["C", 0.997, 0.8329, 0.5916], ["C", 0.9986, 0.3339, 0.5934], ["Si", 0.166, 0.6657, 0.5505], ["Si", 0.3333, 0.9999, 0.5501], ["Si", 0.1667, 0.1665, 0.5508], ["Si", 0.333, 0.4997, 0.5503], ["Si", 0.4993, 0.8328, 0.5499], ["Si", 0.4998, 0.3325, 0.5501], ["Si", 0.6663, 0.6664, 0.5499], ["Si", 0.8331, 0.0003, 0.5502], ["Si", 0.6668, 0.1661, 0.5502], ["Si", 0.8337, 0.5001, 0.5504], ["Si", 0.9993, 0.8335, 0.55], ["Si", 0.9996, 0.3337, 0.5508], ["C", 0.1667, 0.5, 0.5362], ["C", 0.3333, 0.8333, 0.5362], ["C", 0.1667, 1.0, 0.5362], ["C", 0.3333, 0.3333, 0.5362], ["C", 0.5, 0.6667, 0.5362], ["C", 0.5, 0.1667, 0.5362], ["C", 0.6667, 0.5, 0.5362], ["C", 0.8333, 0.8333, 0.5362], ["C", 0.6667, 1.0, 0.5362], ["C", 0.8333, 0.3333, 0.5362], ["C", 0.0, 0.6667, 0.5362], ["C", 0.0, 0.1667, 0.5362], ["Si", 0.1667, 0.5, 0.4943], ["Si", 0.3333, 0.8333, 0.4943], ["Si", 0.1667, 1.0, 0.4943], ["Si", 0.3333, 0.3333, 0.4943], ["Si", 0.5, 0.6667, 0.4943], ["Si", 0.5, 0.1667, 0.4943], ["Si", 0.6667, 0.5, 0.4943], ["Si", 0.8333, 0.8333, 0.4943], ["Si", 0.6667, 1.0, 0.4943], ["Si", 0.8333, 0.3333, 0.4943], ["Si", 0.0, 0.6667, 0.4943], ["Si", 0.0, 0.1667, 0.4943], ["C", 0.1667, 0.6667, 0.4804], ["C", 0.3333, 0.0, 0.4804], ["C", 0.1667, 0.1667, 0.4804], ["C", 0.3333, 0.5, 0.4804], ["C", 0.5, 0.8333, 0.4804], ["C", 0.5, 0.3333, 0.4804], ["C", 0.6667, 0.6667, 0.4804], ["C", 0.8333, 0.0, 0.4804], ["C", 0.6667, 0.1667, 0.4804], ["C", 0.8333, 0.5, 0.4804], ["C", 0.0, 0.8333, 0.4804], ["C", 0.0, 0.3333, 0.4804], ["Si", 0.1667, 0.6667, 0.4387], ["Si", 0.3333, 0.0, 0.4387], ["Si", 0.1667, 0.1667, 0.4387], ["Si", 0.3333, 0.5, 0.4387], ["Si", 0.5, 0.8333, 0.4387], ["Si", 0.5, 0.3333, 0.4387], ["Si", 0.6667, 0.6667, 0.4387], ["Si", 0.8333, 0.0, 0.4387], ["Si", 0.6667, 0.1667, 0.4387], ["Si", 0.8333, 0.5, 0.4387], ["Si", 0.0, 0.8333, 0.4387], ["Si", 0.0, 0.3333, 0.4387], ["C", 1.0, 0.5, 0.4249], ["C", 0.1667, 0.8333, 0.4249], ["C", 0.0, 0.0, 0.4249], ["C", 0.1667, 0.3333, 0.4249], ["C", 0.3333, 0.6667, 0.4249], ["C", 0.3333, 0.1667, 0.4249], ["C", 0.5, 0.5, 0.4249], ["C", 0.6667, 0.8333, 0.4249], ["C", 0.5, 1.0, 0.4249], ["C", 0.6667, 0.3333, 0.4249], ["C", 0.8333, 0.6667, 0.4249], ["C", 0.8333, 0.1667, 0.4249], ["Si", 1.0, 0.5, 0.383], ["Si", 0.1667, 0.8333, 0.383], ["Si", 0.0, 0.0, 0.383], ["Si", 0.1667, 0.3333, 0.383], ["Si", 0.3333, 0.6667, 0.383], ["Si", 0.3333, 0.1667, 0.383], ["Si", 0.5, 0.5, 0.383], ["Si", 0.6667, 0.8333, 0.383], ["Si", 0.5, 1.0, 0.383], ["Si", 0.6667, 0.3333, 0.383], ["Si", 0.8333, 0.6667, 0.383], ["Si", 0.8333, 0.1667, 0.383], ["C", 0.1667, 0.6667, 0.3691], ["C", 0.3333, 0.0, 0.3691], ["C", 0.1667, 0.1667, 0.3691], ["C", 0.3333, 0.5, 0.3691], ["C", 0.5, 0.8333, 0.3691], ["C", 0.5, 0.3333, 0.3691], ["C", 0.6667, 0.6667, 0.3691], ["C", 0.8333, 0.0, 0.3691], ["C", 0.6667, 0.1667, 0.3691], ["C", 0.8333, 0.5, 0.3691], ["C", 0.0, 0.8333, 0.3691], ["C", 0.0, 0.3333, 0.3691], ["H", 0.1667, 0.6667, 0.3455], ["H", 0.3333, 0.0, 0.3455], ["H", 0.1667, 0.1667, 0.3455], ["H", 0.3333, 0.5, 0.3455], ["H", 0.5, 0.8333, 0.3455], ["H", 0.5, 0.3333, 0.3455], ["H", 0.6667, 0.6667, 0.3455], ["H", 0.8333, 0.0, 0.3455], ["H", 0.6667, 0.1667, 0.3455], ["H", 0.8333, 0.5, 0.3455], ["H", 0.0, 0.8333, 0.3455], ["H", 0.0, 0.3333, 0.3455], ["Si", 0.9997, 0.5024, 1.0], ["Si", 0.1719, 0.8449, 0.0007], ["Si", 0.0037, 0.0056, 0.9998], ["Si", 0.1709, 0.3407, 0.9988], ["Si", 0.333, 0.6742, 0.9982], ["Si", 0.3356, 0.1722, 0.001], ["Si", 0.5045, 0.5073, 0.998], ["Si", 0.6691, 0.8445, 0.9994], ["Si", 0.5025, 0.0073, 0.0008], ["Si", 0.6693, 0.3376, 0.0011], ["Si", 0.8419, 0.6712, 0.9994], ["Si", 0.8357, 0.1738, 0.0017], ["C", 0.1669, 0.6722, 0.013], ["C", 0.3366, 0.0071, 0.0149], ["C", 0.1686, 0.1729, 0.0137], ["C", 0.3376, 0.5076, 0.0121], ["C", 0.4999, 0.8371, 0.0135], ["C", 0.5026, 0.3408, 0.0135], ["C", 0.6714, 0.6737, 0.0118], ["C", 0.8368, 0.0058, 0.0138], ["C", 0.6689, 0.1718, 0.015], ["C", 0.8356, 0.5036, 0.0144], ["C", 0.0032, 0.8395, 0.014], ["C", 0.0049, 0.3395, 0.0141], ["Si", 0.1668, 0.6675, 0.0552], ["Si", 0.3337, 0.0011, 0.0561], ["Si", 0.1666, 0.1678, 0.0555], ["Si", 0.3343, 0.5015, 0.0548], ["Si", 0.4997, 0.8334, 0.0553], ["Si", 0.5004, 0.335, 0.0555], ["Si", 0.6672, 0.6677, 0.0548], ["Si", 0.8339, 0.0006, 0.0556], ["Si", 0.6669, 0.1674, 0.0562], ["Si", 0.8339, 0.5006, 0.0558], ["Si", 0.0004, 0.8343, 0.0556], ["Si", 0.0012, 0.3345, 0.0557], ["C", 0.1667, 0.5, 0.0694], ["C", 0.3333, 0.8333, 0.0694], ["C", 0.1667, 1.0, 0.0694], ["C", 0.3333, 0.3333, 0.0694], ["C", 0.5, 0.6667, 0.0694], ["C", 0.5, 0.1667, 0.0694], ["C", 0.6667, 0.5, 0.0694], ["C", 0.8333, 0.8333, 0.0694], ["C", 0.6667, 1.0, 0.0694], ["C", 0.8333, 0.3333, 0.0694], ["C", 0.0, 0.6667, 0.0694], ["C", 0.0, 0.1667, 0.0694], ["Si", 0.1667, 0.5, 0.1113], ["Si", 0.3333, 0.8333, 0.1113], ["Si", 0.1667, 1.0, 0.1113], ["Si", 0.3333, 0.3333, 0.1113], ["Si", 0.5, 0.6667, 0.1113], ["Si", 0.5, 0.1667, 0.1113], ["Si", 0.6667, 0.5, 0.1113], ["Si", 0.8333, 0.8333, 0.1113], ["Si", 0.6667, 1.0, 0.1113], ["Si", 0.8333, 0.3333, 0.1113], ["Si", 0.0, 0.6667, 0.1113], ["Si", 0.0, 0.1667, 0.1113], ["C", 0.1667, 0.6667, 0.1252], ["C", 0.3333, 0.0, 0.1252], ["C", 0.1667, 0.1667, 0.1252], ["C", 0.3333, 0.5, 0.1252], ["C", 0.5, 0.8333, 0.1252], ["C", 0.5, 0.3333, 0.1252], ["C", 0.6667, 0.6667, 0.1252], ["C", 0.8333, 0.0, 0.1252], ["C", 0.6667, 0.1667, 0.1252], ["C", 0.8333, 0.5, 0.1252], ["C", 0.0, 0.8333, 0.1252], ["C", 0.0, 0.3333, 0.1252], ["Si", 0.1667, 0.6667, 0.1669], ["Si", 0.3333, 0.0, 0.1669], ["Si", 0.1667, 0.1667, 0.1669], ["Si", 0.3333, 0.5, 0.1669], ["Si", 0.5, 0.8333, 0.1669], ["Si", 0.5, 0.3333, 0.1669], ["Si", 0.6667, 0.6667, 0.1669], ["Si", 0.8333, 0.0, 0.1669], ["Si", 0.6667, 0.1667, 0.1669], ["Si", 0.8333, 0.5, 0.1669], ["Si", 0.0, 0.8333, 0.1669], ["Si", 0.0, 0.3333, 0.1669], ["C", 1.0, 0.5, 0.1807], ["C", 0.1667, 0.8333, 0.1807], ["C", 0.0, 0.0, 0.1807], ["C", 0.1667, 0.3333, 0.1807], ["C", 0.3333, 0.6667, 0.1807], ["C", 0.3333, 0.1667, 0.1807], ["C", 0.5, 0.5, 0.1807], ["C", 0.6667, 0.8333, 0.1807], ["C", 0.5, 1.0, 0.1807], ["C", 0.6667, 0.3333, 0.1807], ["C", 0.8333, 0.6667, 0.1807], ["C", 0.8333, 0.1667, 0.1807], ["Si", 1.0, 0.5, 0.2226], ["Si", 0.1667, 0.8333, 0.2226], ["Si", 0.0, 0.0, 0.2226], ["Si", 0.1667, 0.3333, 0.2226], ["Si", 0.3333, 0.6667, 0.2226], ["Si", 0.3333, 0.1667, 0.2226], ["Si", 0.5, 0.5, 0.2226], ["Si", 0.6667, 0.8333, 0.2226], ["Si", 0.5, 1.0, 0.2226], ["Si", 0.6667, 0.3333, 0.2226], ["Si", 0.8333, 0.6667, 0.2226], ["Si", 0.8333, 0.1667, 0.2226], ["C", 0.1667, 0.6667, 0.2365], ["C", 0.3333, 0.0, 0.2365], ["C", 0.1667, 0.1667, 0.2365], ["C", 0.3333, 0.5, 0.2365], ["C", 0.5, 0.8333, 0.2365], ["C", 0.5, 0.3333, 0.2365], ["C", 0.6667, 0.6667, 0.2365], ["C", 0.8333, 0.0, 0.2365], ["C", 0.6667, 0.1667, 0.2365], ["C", 0.8333, 0.5, 0.2365], ["C", 0.0, 0.8333, 0.2365], ["C", 0.0, 0.3333, 0.2365], ["H", 0.1667, 0.6667, 0.2602], ["H", 0.3333, 0.0, 0.2602], ["H", 0.1667, 0.1667, 0.2602], ["H", 0.3333, 0.5, 0.2602], ["H", 0.5, 0.8333, 0.2602], ["H", 0.5, 0.3333, 0.2602], ["H", 0.6667, 0.6667, 0.2602], ["H", 0.8333, 0.0, 0.2602], ["H", 0.6667, 0.1667, 0.2602], ["H", 0.8333, 0.5, 0.2602], ["H", 0.0, 0.8333, 0.2602], ["H", 0.0, 0.3333, 0.2602], ["O", 0.0299, 0.377, 0.9047], ["Y", 0.8214, 0.3307, 0.9322], ["O", 0.0407, 0.4846, 0.8136], ["Er", 0.7763, 0.53, 0.8651], ["O", 0.6582, 0.8303, 0.6407], ["O", 0.5105, 0.5115, 0.9602], ["O", 0.4641, 0.873, 0.7546], ["Y", 0.6186, 0.7769, 0.745], ["O", 0.9962, 0.0986, 0.7043], ["O", 0.3393, 0.3203, 0.8067], ["Y", 0.1679, 0.5128, 0.6748], ["O", 0.5853, 0.5477, 0.7554], ["O", 0.8531, 0.9191, 0.7555], ["O", 0.6717, 0.8603, 0.9631], ["O", 0.9913, 0.4965, 0.9634], ["O", 0.6869, 0.7825, 0.7004], ["O", 0.784, 0.7106, 0.8934], ["Y", 0.3249, 0.3218, 0.8589], ["O", 0.5058, 0.4927, 0.6415], ["Y", 0.1632, 0.1587, 0.6703], ["Er", 0.8033, 0.9847, 0.6746], ["Y", 0.595, 0.7527, 0.864], ["O", 0.9833, 0.9991, 0.6426], ["O", 0.0445, 0.9251, 0.8138], ["O", 0.6721, 0.3258, 0.6413], ["Y", 0.1394, 0.3474, 0.798], ["O", 0.8568, 0.6714, 0.9635], ["Y", 0.8486, 0.9399, 0.8035], ["Y", 0.533, 0.1027, 0.7405], ["O", 0.5428, 0.1225, 0.8079], ["Y", 0.9837, 0.7095, 0.6741], ["Y", 0.9666, 0.8788, 0.8679], ["O", 0.8299, 0.166, 0.6436], ["O", 0.6073, 0.7812, 0.7993], ["O", 0.1089, 0.8402, 0.9035], ["Y", 0.5804, 0.5304, 0.8065], ["Er", 0.7895, 0.3046, 0.8036], ["O", 0.3665, 0.6051, 0.7108], ["O", 0.7446, 0.6886, 0.837], ["O", 0.8392, 0.1841, 0.9658], ["O", 0.7287, 0.0965, 0.7085], ["O", 0.4983, 0.9887, 0.6416], ["Y", 0.9177, 0.1966, 0.7378], ["O", 0.7607, 0.1136, 0.9105], ["O", 0.1363, 0.2243, 0.756], ["O", 0.6708, 0.3381, 0.965], ["Y", 0.7986, 0.298, 0.6781], ["O", 0.992, 0.5033, 0.6455], ["O", 0.036, 0.0675, 0.8991], ["Y", 0.1899, 0.0259, 0.9301], ["Y", 0.3332, 0.9501, 0.6723], ["O", 0.4277, 0.0715, 0.9081], ["Y", 0.0867, 0.0011, 0.7377], ["O", 0.5045, 0.0136, 0.9655], ["O", 0.0208, 0.6699, 0.8563], ["O", 0.7444, 0.2931, 0.7544], ["Y", 0.328, 0.5278, 0.9266], ["Y", 0.134, 0.515, 0.8607], ["Y", 0.5134, 0.6577, 0.6702], ["O", 0.5055, 0.9208, 0.8588], ["Y", 0.1224, 0.6857, 0.9355], ["O", 0.308, 0.0893, 0.8547], ["Y", 0.9937, 0.1738, 0.936], ["O", 0.0244, 0.6808, 0.7552], ["O", 0.2619, 0.8375, 0.8172], ["O", 0.7916, 0.2968, 0.8532], ["O", 0.3354, 0.1733, 0.9649], ["Y", 0.0257, 0.6896, 0.8057], ["Y", 0.5541, 0.1761, 0.8647], ["O", 0.3469, 0.338, 0.696], ["O", 0.0133, 0.0129, 0.9631], ["O", 0.9986, 0.3839, 0.7071], ["O", 0.4994, 0.1523, 0.697], ["Y", 0.2963, 0.0845, 0.8046], ["O", 0.7812, 0.5111, 0.7974], ["O", 0.3104, 0.061, 0.7568], ["O", 0.2646, 0.532, 0.768], ["O", 0.1554, 0.8296, 0.6408], ["O", 0.6849, 0.3743, 0.9029], ["O", 0.2525, 0.6767, 0.8988], ["O", 0.3469, 0.3448, 0.9078], ["Y", 0.5324, 0.3467, 0.6734], ["O", 0.3427, 0.1589, 0.6436], ["O", 0.7654, 0.4837, 0.6974], ["O", 0.3186, 0.6757, 0.9615], ["Y", 0.8954, 0.1724, 0.8695], ["O", 0.5574, 0.3823, 0.8483], ["Y", 0.4785, 0.8917, 0.8067], ["Y", 0.2715, 0.8645, 0.8689], ["Y", 0.5495, 0.9379, 0.9273], ["O", 0.1336, 0.9468, 0.6944], ["O", 0.1901, 0.7182, 0.6943], ["Y", 0.5012, 0.3082, 0.9331], ["O", 0.1088, 0.3003, 0.8479], ["O", 0.5358, 0.725, 0.9115], ["O", 0.1735, 0.3461, 0.9622], ["O", 0.3397, 0.6618, 0.6427], ["O", 0.1792, 0.8628, 0.9645], ["O", 0.8951, 0.1718, 0.7933], ["O", 0.8287, 0.6711, 0.6416], ["Er", 0.7908, 0.517, 0.7457], ["Y", 0.3448, 0.4164, 0.7395], ["O", 0.3779, 0.558, 0.8537], ["Y", 0.7094, 0.7089, 0.9377], ["Y", 0.2371, 0.6852, 0.7404], ["O", 0.816, 0.9598, 0.8524], ["O", 0.1656, 0.3398, 0.6437]]}, "structure_after_r2scan": {"lattice_angstrom": [[9.228, 5.328, 0.0], [-9.228, 5.328, 0.0], [0.0, 0.0, 45.25]], "sites_fractional": [["Si", 0.9953, 0.4967, 0.6073], ["Si", 0.161, 0.8289, 0.6049], ["Si", 0.991, 0.9934, 0.6059], ["Si", 0.1635, 0.3298, 0.6067], ["Si", 0.3324, 0.6635, 0.606], ["Si", 0.3319, 0.1594, 0.6063], ["Si", 0.4986, 0.4935, 0.6054], ["Si", 0.6616, 0.8287, 0.6044], ["Si", 0.4978, 0.9944, 0.6063], ["Si", 0.6647, 0.3275, 0.6054], ["Si", 0.8285, 0.6636, 0.606], ["Si", 0.8298, 0.1626, 0.6062], ["C", 0.1635, 0.6617, 0.5928], ["C", 0.3306, 0.995, 0.5919], ["C", 0.1639, 0.1622, 0.5934], ["C", 0.3312, 0.4956, 0.5925], ["C", 0.496, 0.8289, 0.5913], ["C", 0.4972, 0.3271, 0.5921], ["C", 0.6627, 0.6621, 0.5915], ["C", 0.8287, 0.9969, 0.5915], ["C", 0.6642, 0.162, 0.5918], ["C", 0.8309, 0.4969, 0.5924], ["C", 0.9955, 0.8301, 0.5916], ["C", 0.9976, 0.3313, 0.593], ["Si", 0.1659, 0.6653, 0.5504], ["Si", 0.333, 0.9993, 0.5502], ["Si", 0.1663, 0.1658, 0.5507], ["Si", 0.333, 0.4993, 0.5504], ["Si", 0.499, 0.8325, 0.5499], ["Si", 0.4994, 0.332, 0.5501], ["Si", 0.6659, 0.6657, 0.55], ["Si", 0.8324, 0.9996, 0.5499], ["Si", 0.6662, 0.1656, 0.5502], ["Si", 0.8333, 0.4995, 0.5504], ["Si", 0.999, 0.8329, 0.5501], ["Si", 0.9995, 0.3333, 0.5506], ["C", 0.1667, 0.5, 0.5362], ["C", 0.3333, 0.8333, 0.5362], ["C", 0.1667, 1.0, 0.5362], ["C", 0.3333, 0.3333, 0.5362], ["C", 0.5, 0.6667, 0.5362], ["C", 0.5, 0.1667, 0.5362], ["C", 0.6667, 0.5, 0.5362], ["C", 0.8333, 0.8333, 0.5362], ["C", 0.6667, 1.0, 0.5362], ["C", 0.8333, 0.3333, 0.5362], ["C", 0.0, 0.6667, 0.5362], ["C", 0.0, 0.1667, 0.5362], ["Si", 0.1667, 0.5, 0.4943], ["Si", 0.3333, 0.8333, 0.4943], ["Si", 0.1667, 1.0, 0.4943], ["Si", 0.3333, 0.3333, 0.4943], ["Si", 0.5, 0.6667, 0.4943], ["Si", 0.5, 0.1667, 0.4943], ["Si", 0.6667, 0.5, 0.4943], ["Si", 0.8333, 0.8333, 0.4943], ["Si", 0.6667, 1.0, 0.4943], ["Si", 0.8333, 0.3333, 0.4943], ["Si", 0.0, 0.6667, 0.4943], ["Si", 0.0, 0.1667, 0.4943], ["C", 0.1667, 0.6667, 0.4804], ["C", 0.3333, 0.0, 0.4804], ["C", 0.1667, 0.1667, 0.4804], ["C", 0.3333, 0.5, 0.4804], ["C", 0.5, 0.8333, 0.4804], ["C", 0.5, 0.3333, 0.4804], ["C", 0.6667, 0.6667, 0.4804], ["C", 0.8333, 0.0, 0.4804], ["C", 0.6667, 0.1667, 0.4804], ["C", 0.8333, 0.5, 0.4804], ["C", 0.0, 0.8333, 0.4804], ["C", 0.0, 0.3333, 0.4804], ["Si", 0.1667, 0.6667, 0.4387], ["Si", 0.3333, 0.0, 0.4387], ["Si", 0.1667, 0.1667, 0.4387], ["Si", 0.3333, 0.5, 0.4387], ["Si", 0.5, 0.8333, 0.4387], ["Si", 0.5, 0.3333, 0.4387], ["Si", 0.6667, 0.6667, 0.4387], ["Si", 0.8333, 0.0, 0.4387], ["Si", 0.6667, 0.1667, 0.4387], ["Si", 0.8333, 0.5, 0.4387], ["Si", 0.0, 0.8333, 0.4387], ["Si", 0.0, 0.3333, 0.4387], ["C", 1.0, 0.5, 0.4249], ["C", 0.1667, 0.8333, 0.4249], ["C", 0.0, 0.0, 0.4249], ["C", 0.1667, 0.3333, 0.4249], ["C", 0.3333, 0.6667, 0.4249], ["C", 0.3333, 0.1667, 0.4249], ["C", 0.5, 0.5, 0.4249], ["C", 0.6667, 0.8333, 0.4249], ["C", 0.5, 1.0, 0.4249], ["C", 0.6667, 0.3333, 0.4249], ["C", 0.8333, 0.6667, 0.4249], ["C", 0.8333, 0.1667, 0.4249], ["Si", 1.0, 0.5, 0.383], ["Si", 0.1667, 0.8333, 0.383], ["Si", 0.0, 0.0, 0.383], ["Si", 0.1667, 0.3333, 0.383], ["Si", 0.3333, 0.6667, 0.383], ["Si", 0.3333, 0.1667, 0.383], ["Si", 0.5, 0.5, 0.383], ["Si", 0.6667, 0.8333, 0.383], ["Si", 0.5, 1.0, 0.383], ["Si", 0.6667, 0.3333, 0.383], ["Si", 0.8333, 0.6667, 0.383], ["Si", 0.8333, 0.1667, 0.383], ["C", 0.1667, 0.6667, 0.3691], ["C", 0.3333, 0.0, 0.3691], ["C", 0.1667, 0.1667, 0.3691], ["C", 0.3333, 0.5, 0.3691], ["C", 0.5, 0.8333, 0.3691], ["C", 0.5, 0.3333, 0.3691], ["C", 0.6667, 0.6667, 0.3691], ["C", 0.8333, 0.0, 0.3691], ["C", 0.6667, 0.1667, 0.3691], ["C", 0.8333, 0.5, 0.3691], ["C", 0.0, 0.8333, 0.3691], ["C", 0.0, 0.3333, 0.3691], ["H", 0.1667, 0.6667, 0.3455], ["H", 0.3333, 0.0, 0.3455], ["H", 0.1667, 0.1667, 0.3455], ["H", 0.3333, 0.5, 0.3455], ["H", 0.5, 0.8333, 0.3455], ["H", 0.5, 0.3333, 0.3455], ["H", 0.6667, 0.6667, 0.3455], ["H", 0.8333, 0.0, 0.3455], ["H", 0.6667, 0.1667, 0.3455], ["H", 0.8333, 0.5, 0.3455], ["H", 0.0, 0.8333, 0.3455], ["H", 0.0, 0.3333, 0.3455], ["Si", 0.995, 0.4938, 0.9996], ["Si", 0.172, 0.8401, 0.9999], ["Si", 0.004, 0.0019, 0.9994], ["Si", 0.1734, 0.3414, 0.9996], ["Si", 0.3341, 0.6728, 0.9979], ["Si", 0.3337, 0.1674, 0.0005], ["Si", 0.5048, 0.5081, 0.9988], ["Si", 0.6677, 0.8422, 0.9995], ["Si", 0.5076, 0.0108, 0.0], ["Si", 0.6689, 0.3377, 0.0013], ["Si", 0.8425, 0.6696, 0.9994], ["Si", 0.8393, 0.1684, 0.0009], ["C", 0.1652, 0.6671, 0.0121], ["C", 0.3374, 0.0039, 0.0142], ["C", 0.1687, 0.1709, 0.0134], ["C", 0.339, 0.5081, 0.0127], ["C", 0.4999, 0.8379, 0.0132], ["C", 0.5003, 0.338, 0.0132], ["C", 0.6726, 0.6729, 0.012], ["C", 0.8369, 0.0014, 0.0139], ["C", 0.6737, 0.1731, 0.0145], ["C", 0.8352, 0.5024, 0.0145], ["C", 0.0048, 0.8372, 0.0138], ["C", 0.0049, 0.3355, 0.0142], ["Si", 0.1662, 0.6664, 0.0549], ["Si", 0.3338, 0.0003, 0.0557], ["Si", 0.1666, 0.1672, 0.0553], ["Si", 0.3345, 0.5017, 0.0551], ["Si", 0.4994, 0.8337, 0.0552], ["Si", 0.4996, 0.3343, 0.0554], ["Si", 0.6677, 0.6677, 0.0549], ["Si", 0.834, 0.9999, 0.0556], ["Si", 0.6681, 0.1676, 0.0559], ["Si", 0.8338, 0.5004, 0.0558], ["Si", 0.0007, 0.834, 0.0555], ["Si", 0.0008, 0.3337, 0.0557], ["C", 0.1667, 0.5, 0.0694], ["C", 0.3333, 0.8333, 0.0694], ["C", 0.1667, 1.0, 0.0694], ["C", 0.3333, 0.3333, 0.0694], ["C", 0.5, 0.6667, 0.0694], ["C", 0.5, 0.1667, 0.0694], ["C", 0.6667, 0.5, 0.0694], ["C", 0.8333, 0.8333, 0.0694], ["C", 0.6667, 1.0, 0.0694], ["C", 0.8333, 0.3333, 0.0694], ["C", 0.0, 0.6667, 0.0694], ["C", 0.0, 0.1667, 0.0694], ["Si", 0.1667, 0.5, 0.1113], ["Si", 0.3333, 0.8333, 0.1113], ["Si", 0.1667, 1.0, 0.1113], ["Si", 0.3333, 0.3333, 0.1113], ["Si", 0.5, 0.6667, 0.1113], ["Si", 0.5, 0.1667, 0.1113], ["Si", 0.6667, 0.5, 0.1113], ["Si", 0.8333, 0.8333, 0.1113], ["Si", 0.6667, 1.0, 0.1113], ["Si", 0.8333, 0.3333, 0.1113], ["Si", 0.0, 0.6667, 0.1113], ["Si", 0.0, 0.1667, 0.1113], ["C", 0.1667, 0.6667, 0.1252], ["C", 0.3333, 0.0, 0.1252], ["C", 0.1667, 0.1667, 0.1252], ["C", 0.3333, 0.5, 0.1252], ["C", 0.5, 0.8333, 0.1252], ["C", 0.5, 0.3333, 0.1252], ["C", 0.6667, 0.6667, 0.1252], ["C", 0.8333, 0.0, 0.1252], ["C", 0.6667, 0.1667, 0.1252], ["C", 0.8333, 0.5, 0.1252], ["C", 0.0, 0.8333, 0.1252], ["C", 0.0, 0.3333, 0.1252], ["Si", 0.1667, 0.6667, 0.1669], ["Si", 0.3333, 0.0, 0.1669], ["Si", 0.1667, 0.1667, 0.1669], ["Si", 0.3333, 0.5, 0.1669], ["Si", 0.5, 0.8333, 0.1669], ["Si", 0.5, 0.3333, 0.1669], ["Si", 0.6667, 0.6667, 0.1669], ["Si", 0.8333, 0.0, 0.1669], ["Si", 0.6667, 0.1667, 0.1669], ["Si", 0.8333, 0.5, 0.1669], ["Si", 0.0, 0.8333, 0.1669], ["Si", 0.0, 0.3333, 0.1669], ["C", 1.0, 0.5, 0.1807], ["C", 0.1667, 0.8333, 0.1807], ["C", 0.0, 0.0, 0.1807], ["C", 0.1667, 0.3333, 0.1807], ["C", 0.3333, 0.6667, 0.1807], ["C", 0.3333, 0.1667, 0.1807], ["C", 0.5, 0.5, 0.1807], ["C", 0.6667, 0.8333, 0.1807], ["C", 0.5, 1.0, 0.1807], ["C", 0.6667, 0.3333, 0.1807], ["C", 0.8333, 0.6667, 0.1807], ["C", 0.8333, 0.1667, 0.1807], ["Si", 1.0, 0.5, 0.2226], ["Si", 0.1667, 0.8333, 0.2226], ["Si", 0.0, 0.0, 0.2226], ["Si", 0.1667, 0.3333, 0.2226], ["Si", 0.3333, 0.6667, 0.2226], ["Si", 0.3333, 0.1667, 0.2226], ["Si", 0.5, 0.5, 0.2226], ["Si", 0.6667, 0.8333, 0.2226], ["Si", 0.5, 1.0, 0.2226], ["Si", 0.6667, 0.3333, 0.2226], ["Si", 0.8333, 0.6667, 0.2226], ["Si", 0.8333, 0.1667, 0.2226], ["C", 0.1667, 0.6667, 0.2365], ["C", 0.3333, 0.0, 0.2365], ["C", 0.1667, 0.1667, 0.2365], ["C", 0.3333, 0.5, 0.2365], ["C", 0.5, 0.8333, 0.2365], ["C", 0.5, 0.3333, 0.2365], ["C", 0.6667, 0.6667, 0.2365], ["C", 0.8333, 0.0, 0.2365], ["C", 0.6667, 0.1667, 0.2365], ["C", 0.8333, 0.5, 0.2365], ["C", 0.0, 0.8333, 0.2365], ["C", 0.0, 0.3333, 0.2365], ["H", 0.1667, 0.6667, 0.2602], ["H", 0.3333, 0.0, 0.2602], ["H", 0.1667, 0.1667, 0.2602], ["H", 0.3333, 0.5, 0.2602], ["H", 0.5, 0.8333, 0.2602], ["H", 0.5, 0.3333, 0.2602], ["H", 0.6667, 0.6667, 0.2602], ["H", 0.8333, 0.0, 0.2602], ["H", 0.6667, 0.1667, 0.2602], ["H", 0.8333, 0.5, 0.2602], ["H", 0.0, 0.8333, 0.2602], ["H", 0.0, 0.3333, 0.2602], ["O", 0.9711, 0.3164, 0.9048], ["Y", 0.7691, 0.2648, 0.9341], ["O", 0.0046, 0.4416, 0.8141], ["Er", 0.7318, 0.4803, 0.866], ["O", 0.6544, 0.8247, 0.6405], ["O", 0.5131, 0.5191, 0.9609], ["O", 0.4367, 0.8446, 0.7532], ["Y", 0.5874, 0.736, 0.7452], ["O", 0.9811, 0.0849, 0.7041], ["O", 0.3019, 0.2802, 0.8092], ["Y", 0.1686, 0.5009, 0.6739], ["O", 0.5554, 0.5034, 0.7553], ["O", 0.8272, 0.8571, 0.7566], ["O", 0.6615, 0.8534, 0.9634], ["O", 0.9721, 0.4699, 0.9634], ["O", 0.6717, 0.7868, 0.7011], ["O", 0.7519, 0.6548, 0.8952], ["Y", 0.2833, 0.2746, 0.8609], ["O", 0.5026, 0.4851, 0.642], ["Y", 0.1513, 0.1411, 0.6702], ["Er", 0.7948, 0.9817, 0.6734], ["Y", 0.5524, 0.7119, 0.863], ["O", 0.974, 0.9928, 0.642], ["O", 0.0057, 0.8818, 0.8168], ["O", 0.6648, 0.3208, 0.6416], ["Y", 0.1069, 0.3102, 0.7986], ["O", 0.8579, 0.6688, 0.9631], ["Y", 0.8178, 0.9065, 0.8029], ["Y", 0.4954, 0.0783, 0.745], ["O", 0.5114, 0.0838, 0.8006], ["Y", 0.9796, 0.6984, 0.6739], ["Y", 0.9269, 0.8325, 0.8683], ["O", 0.8293, 0.1628, 0.6426], ["O", 0.5781, 0.7499, 0.7986], ["O", 0.0684, 0.811, 0.9032], ["Y", 0.5464, 0.4737, 0.8068], ["Er", 0.7562, 0.2633, 0.8037], ["O", 0.3599, 0.5858, 0.7119], ["O", 0.6881, 0.6287, 0.8391], ["O", 0.8517, 0.1661, 0.9648], ["O", 0.7324, 0.1048, 0.7032], ["O", 0.4933, 0.9862, 0.642], ["Y", 0.8999, 0.1911, 0.7362], ["O", 0.6754, 0.0673, 0.9051], ["O", 0.1068, 0.1968, 0.7561], ["O", 0.6632, 0.3408, 0.9652], ["Y", 0.8032, 0.3018, 0.6758], ["O", 0.9914, 0.4965, 0.6453], ["O", 0.9864, 0.0264, 0.8989], ["Y", 0.1884, 0.0072, 0.9278], ["Y", 0.3269, 0.936, 0.6731], ["O", 0.37, 0.9796, 0.9071], ["Y", 0.0564, 0.9765, 0.7372], ["O", 0.5265, 0.0358, 0.9646], ["O", 0.9774, 0.6205, 0.8569], ["O", 0.7242, 0.2683, 0.7542], ["Y", 0.3098, 0.5209, 0.9248], ["Y", 0.0767, 0.4578, 0.863], ["Y", 0.5113, 0.6527, 0.6697], ["O", 0.4627, 0.869, 0.8551], ["Y", 0.0676, 0.6602, 0.9365], ["O", 0.2753, 0.047, 0.8571], ["Y", 0.0252, 0.1812, 0.9358], ["O", 0.9968, 0.6367, 0.7563], ["O", 0.2259, 0.8032, 0.8162], ["O", 0.7558, 0.2519, 0.8525], ["O", 0.3305, 0.1609, 0.9642], ["Y", 0.9919, 0.6459, 0.8063], ["Y", 0.5269, 0.1276, 0.8709], ["O", 0.329, 0.3216, 0.6954], ["O", 0.0129, 0.0036, 0.9629], ["O", 0.0049, 0.3884, 0.7088], ["O", 0.4676, 0.1322, 0.7007], ["Y", 0.2586, 0.0387, 0.8068], ["O", 0.7491, 0.4683, 0.798], ["O", 0.2726, 0.0328, 0.7586], ["O", 0.2406, 0.5008, 0.769], ["O", 0.1518, 0.8245, 0.6409], ["O", 0.6334, 0.3198, 0.9037], ["O", 0.1984, 0.6286, 0.9013], ["O", 0.2876, 0.286, 0.9117], ["Y", 0.5173, 0.3273, 0.6742], ["O", 0.336, 0.152, 0.6436], ["O", 0.7539, 0.4698, 0.6982], ["O", 0.3275, 0.6774, 0.9609], ["Y", 0.8504, 0.1161, 0.8724], ["O", 0.5177, 0.3303, 0.849], ["Y", 0.443, 0.853, 0.8049], ["Y", 0.2343, 0.8184, 0.8695], ["Y", 0.4961, 0.8891, 0.9309], ["O", 0.1154, 0.9273, 0.6944], ["O", 0.1865, 0.7056, 0.694], ["Y", 0.49, 0.3283, 0.9372], ["O", 0.0653, 0.2515, 0.8482], ["O", 0.5196, 0.7021, 0.9113], ["O", 0.1839, 0.3554, 0.9632], ["O", 0.3371, 0.6573, 0.6428], ["O", 0.1775, 0.8493, 0.9633], ["O", 0.8603, 0.1343, 0.791], ["O", 0.8273, 0.6666, 0.6417], ["Er", 0.7678, 0.4867, 0.7461], ["Y", 0.3174, 0.3856, 0.7395], ["O", 0.3266, 0.5075, 0.8635], ["Y", 0.7142, 0.7172, 0.9379], ["Y", 0.2086, 0.6497, 0.7397], ["O", 0.7745, 0.9096, 0.852], ["O", 0.1607, 0.3295, 0.6434]]}, "definitions": "The barrier for holes is the channel's valence edge less the insulator's, and that for electrons is the insulator's conduction edge less the channel's. By our own rule, the glass's valence edge passes over one filled level for every 20 anions, which in oxides usually puts it 0.2 to 0.7 eV under the highest, and with nitrogen can put it further. Its conduction edge passes over up to as many empty levels that are spread over fewer than ten atoms.", "run_times": ["r²SCAN and HSE06 on the channel's crystal in our DFT code (8 atoms): 8 s on 16 vCPUs (Intel Xeon).", "melt, quench and vibrations of the glass with PET-MAD, 6 runs (100 atoms): 1,072 to 1,211 s each on 4 vCPUs (Intel Xeon).", "r²SCAN relaxation of the glass in our DFT code, 6 runs (100 atoms): 222 to 445 s each on 16 vCPUs (AMD EPYC, Intel Xeon).", "levels of the glass in our DFT code, once with HSE06 and twice with dielectric-dependent PBE0, 6 runs (100 atoms): 214 to 324 s each on 16 vCPUs (AMD EPYC).", "melt and quench of the insulator on the channel with PET-MAD, 10 runs (275 atoms): 852 to 2,474 s each on 16 vCPUs (AMD EPYC, Intel Xeon).", "r²SCAN relaxation of the stack in our DFT code, 10 runs (371 atoms): 258 to 572 s each on 16 vCPUs (AMD EPYC, Intel Xeon)."]}